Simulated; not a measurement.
{"property": "binding of a point defect to a dislocation", "host": "SiC", "host_structure": "4H", "dislocation": "basal 90° Shockley partial", "burgers_vector": "1/3⟨1-100⟩, 1.78 Å long", "line": "⟨11-20⟩", "glide_plane": "(0001)", "core": "Si core", "form": "glide set, with the double-period reconstruction", "defect": "interstitial He", "series": ["Interstitials at the basal 90° Shockley partial (Si core; double period) in 4H-SiC, by defect", "Interstitial He at the dislocations of 4H-SiC, by dislocation"], "definition": "The defect's energy in the perfect crystal less that at its best place found at the core, each over the same cell without it, so that a positive value means attraction. The defect is defined by the atoms added and removed, and may take any shape. The main value has the Fermi level at the middle of each method's own gap, and on each side the charge that HSE06 makes stable there, among those found. The cores' own bands keep their filling.", "cell": "A periodic cell of 896 atoms, 12.3 Å long along the line, has two straight dislocations of opposite sign, joined by a ribbon of single Shockley stacking fault. Each lies 19 Å from the nearest other, and the cell was strained to cancel its mean stress, except along the line. The two cores are chemically unlike. One dislocation takes the defect.", "method": "Plane-wave PAW DFT in our DFT code, at 0 K, with no vibrations or spin–orbit coupling. Every run has a cutoff of 330 eV (the middle of its fade, and below the program's default for many elements) and Gaussian smearing of 0.01 eV. r²SCAN relaxed the structures, at its own lattice. The values in HSE06 and a dielectric-dependent r²SCAN hybrid (15.1% exact exchange, which is 1/ε∞ in r²SCAN) are single points on those. Each supercell's energy follows our DFT code's search for lower electronic states, magnetic ones included. The reference is a perfect supercell of 896 atoms with the same length along the line. Forces are under 0.02 eV/Å, at the k-point (¼, ¼, ¼). Charged cells have Kumagai and Oba's correction, with r²SCAN's static permittivity (a mean of 10.0), and the two cells are aligned by the potential at the atoms farthest from the cores. A charge counts only where our own test finds its carriers bound to the defect, and not spread through the cell or along a core. A carrier that only a hybrid's own relaxation would trap is missed.", "search": "At the core the learned potential PET-MAD made 96 relaxations, from unlike hollows and other places and from random leaps. At each charge of the main search another learned potential relaxed 76 starts. DFT relaxed 12 structures: the lowest of those, and at other charges its own lowest and some with a bond opened. The perfect crystal was searched likewise, with 2 in DFT.", "known_errors": "This kind of calculation missed its small check against measurements. In Si, r²SCAN binds neutral O 44% and neutral B 90% more strongly than measured, and neutral Au 53% more weakly, though measurements average over sites. A weaker check of sites, mostly against images of nitride alloys, passed with 9 of 10: in eight cases in GaN, AlN and diamond (four from one experiment) r²SCAN puts the solute on the observed side of the core, as its size alone would, and in GaN it picks the dislocation that gathers more Al, but not the one that gathers more Mg. Binding energies in other hosts, and the charge levels, are unchecked. In 15 repeats, a cell with 1.8 times the atoms changed r²SCAN's binding by 0.025 eV (3%) on average, and by up to 0.08 eV (20%) for a charged dopant in GaAs. In 5, a longer line changed it by 0.016 eV (1%) on average. In 29 random cases, two searches from different seeds, one twice as wide and neither with exchanges of atoms, gave main values within 0.05 eV in 25. For a vacancy and an interstitial in SiC they differed by 0.6 and 0.7 eV (19 and 66%). In 6 cases the energy at some charge differed by over 0.1 eV, so the other charges and the levels are less sure. On 67 bindings in 14 semiconductors, r²SCAN in VASP differed by 0.024 eV (2%) on average, and at most by 0.18 eV (43%), for Cu in InP. That leaves out five in which VASP ended in another spin state, and those in which it gave no value. In 58 tests of r²SCAN, PBEsol and RPBE on small cells, these settings gave forces within 0.5% of those at 600 eV with the default cores.", "charge": {"at_the_core": 0, "in_the_perfect_crystal": 0}, "binding_energy_eV": {"r²SCAN": 0.59, "HSE06": 0.57, "dielectric-dependent r²SCAN hybrid": 0.59}, "agreement": "All find attraction. They span 0.02 eV, or 3% of their mean size.", "by_charge": {"+2": {"r²SCAN at the core": "6 Si + 5 C at 2.11–2.60 Å, 0.0 μB, but not stable while the clean core is neutral, so the core itself may hold these carriers", "r²SCAN in the perfect crystal": "not calculated"}, "+1": {"r²SCAN at the core": "4 Si + 5 C at 2.00–2.45 Å, 1.0 μB, but not stable while the clean core is neutral, so the core itself may hold these carriers", "r²SCAN in the perfect crystal": "not calculated"}, "0": {"r²SCAN at the core": "6 Si + 5 C at 2.12–2.60 Å, 0.0 μB", "r²SCAN in the perfect crystal": "6 Si + 6 C at 2.01–2.46 Å, 0.0 μB", "binding_eV": {"r²SCAN": 0.59, "HSE06": 0.57}}, "−2": {"r²SCAN at the core": "leaves electrons in a band", "r²SCAN in the perfect crystal": "not calculated"}}, "charge_levels": {"about": "Transitions between the charges that count, in eV above the perfect crystal's valence edge, so with no shallow, hydrogen-like ones. HSE06 has only the charges that r²SCAN makes stable in or near its gap, at the core or in the crystal. The core's are given only within the window in which the clean core stays neutral, as judged by the clean array's bands and by opening a bond to trap two carriers.", "r²SCAN": {"crystal's_gap": 2.61, "in_the_perfect_crystal": "none found", "window": [0.48, 2.4], "at_the_core": "none found", "binding_eV_with_the_Fermi_level_at_the_window's_ends": [0.59, 0.59]}, "HSE06": {"crystal's_gap": 3.14, "in_the_perfect_crystal": "none found", "window": [0.6, 2.91], "at_the_core": "none found", "binding_eV_with_the_Fermi_level_at_the_window's_ends": [0.57, 0.57]}}, "by_place": {"about": "r²SCAN's binding at each unlike place that it relaxed, with the charge 0 there and in the perfect crystal.", "columns": ["x from the core's middle (Å)", "y", "the clean site's volume (% over the crystal's)", "nearest atoms", "binding (eV)"], "rows": [[1.2, -0.9, 5.0, "6 Si + 5 C at 2.12–2.60 Å", 0.59], [-1.6, -1.1, 7.8, "5 Si + 4 C at 2.00–2.46 Å", 0.34], [0.9, -3.6, 7.1, "6 Si + 6 C at 2.05–2.55 Å", 0.3], [-1.1, -0.5, 7.9, "4 C + 5 Si at 2.09–2.53 Å", 0.22]]}, "structures_in_r²SCAN": {"about": "Of the main states. Atoms are given in Å from the guest, with z along the line, and at the core y normal to (0001). The crystal's nearest neighbours are 1.89 Å apart. An interstitial's clean site is the six nearest atoms of the clean cell. A Löwdin charge depends on its basis, and suits only a comparison of the two places.", "clean_core": {"period_ang": 6.16, "in_6.16_ang_of_line": {"rings_of_3_4_5_or_7_atoms": {"5": 4, "7": 8}, "atoms_without_their_four_usual_neighbours": {"Si bonded to 3 C and 1 Si": 4}}, "shortest_and_longest_bonds_ang": {"Si–C": [1.83, 2.04], "Si–Si": [2.33, 2.33]}, "least_and_greatest_bond_angle_deg": [94, 134]}, "at_the_core": {"ang_from_the_core's_middle": 1.5, "side": "away from the extra half-plane (stretched)", "clean_site's_Voronoi_volume_percent_over_the_crystal's": 5.0, "electron's_potential_energy_at_the_clean_site_over_the_far_atoms'_eV": -0.12, "nearest_atoms": "6 Si + 5 C at 2.12–2.60 Å", "host_atoms_that_moved_over_0.3_bonds": 0, "Lowdin_charge_e": 0.09, "moment_added_to_the_cell_muB": 0.0, "atoms": ["He 0.00 0.00 0.00", "Si 1.78 -1.14 0.17", "Si -1.29 -1.09 -1.31", "C -0.51 0.77 1.97", "C 2.04 0.78 0.14", "Si -1.51 1.55 0.60", "C -1.78 0.76 -1.16", "C 0.72 -1.67 -1.37", "Si -0.99 -1.10 1.83", "Si 1.35 1.53 -1.47", "Si 1.29 1.39 1.74", "C 0.82 -1.76 1.73", "C -2.08 -1.69 0.29", "Si -0.77 1.55 -2.49"]}, "in_the_perfect_crystal": {"nearest_atoms": "6 Si + 6 C at 2.01–2.46 Å", "host_atoms_that_moved_over_0.3_bonds": 0, "Lowdin_charge_e": 0.11, "moment_added_to_the_cell_muB": 0.0, "relaxation_volume_from_the_cell's_pressure_ang3": 3.5, "atoms": ["He 0.00 0.00 0.00", "Si -0.91 -0.85 1.58", "Si -0.91 -0.85 -1.58", "Si 1.82 -0.85 0.00", "C -0.90 1.06 1.56", "C -0.90 1.06 -1.56", "C 1.81 1.06 0.00", "C 0.89 -1.47 1.55", "C 0.89 -1.47 -1.55", "C -1.79 -1.47 0.00", "Si 0.89 1.69 1.55", "Si 0.89 1.69 -1.55", "Si -1.79 1.69 0.00"]}}, "run_times": ["r²SCAN relaxation of the host alone in the dipole's cell, with a search for lower electronic states, in our DFT code (896 atoms): 516 s on 32 vCPUs (AMD EPYC).", "a search of a defect's sites and shapes, with the learned potential PET-MAD, 2 runs (896 atoms): 390 s each on 16 vCPUs (AMD EPYC).", "r²SCAN relaxation of the defect in the dipole's cell, with a search for lower electronic states, in our DFT code, 12 runs (897 atoms): 32 to 90 s each on one H100.", "relaxations with a learned potential, and not DFT, 7 runs (897 atoms): 14 to 32 s each on one shared H100.", "HSE06 single point of the defect in the dipole's cell, with a search for lower electronic states, in our DFT code, 3 runs (897 atoms): 60 to 62 s each on one H100.", "HSE06 single point of the host alone in the dipole's cell, with a search for lower electronic states, in our DFT code (896 atoms): 58 s on one H200.", "r²SCAN relaxation of carriers that the clean core traps, in the dipole's cell, with a search for lower electronic states, in our DFT code, 2 runs (896 atoms): 600 to 648 s each on 32 vCPUs (AMD EPYC).", "HSE06 single point of carriers that the clean core traps, in the dipole's cell, with a search for lower electronic states, in our DFT code (896 atoms): 62 s on one H200.", "dielectric-dependent r²SCAN hybrid single point of the defect in the dipole's cell, with a search for lower electronic states, in our DFT code (897 atoms): 88 s on one H100.", "dielectric-dependent r²SCAN hybrid single point of the host alone in the dipole's cell, with a search for lower electronic states, in our DFT code (896 atoms): 86 s on one H100.", "r²SCAN relaxation of the host alone in the perfect supercell, with a search for lower electronic states, in our DFT code (896 atoms): 455 s on 32 vCPUs (AMD EPYC).", "r²SCAN relaxation of the defect in the perfect supercell, with a search for lower electronic states, in our DFT code, 2 runs (897 atoms): 31 s each on one H100.", "HSE06 single point of the defect in the perfect supercell, with a search for lower electronic states, in our DFT code (897 atoms): 62 s on one H100.", "HSE06 single point of the host alone in the perfect supercell, with a search for lower electronic states, in our DFT code (896 atoms): 61 s on one H200.", "dielectric-dependent r²SCAN hybrid single point of the defect in the perfect supercell, with a search for lower electronic states, in our DFT code (897 atoms): 87 s on one H100.", "dielectric-dependent r²SCAN hybrid single point of the host alone in the perfect supercell, with a search for lower electronic states, in our DFT code (896 atoms): 88 s on one H100."]}